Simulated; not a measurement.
{"formula": "BaBe(PO4)F", "space_group": "Cc", "property": "large polarons", "method": {"name": "r²SCAN, by Fröhlich's model and Feynman's solution of it, from the band masses, the Born charges and the vibrations at Γ", "program": "dft", "known_error": "In our tests on six simple semiconductors and halides, the electrons' coupling lay within 20% of the value that follows from measurements in five (listed by Devreese, arXiv:cond-mat/0004497) and was half of it in CuCl (whose measured phonon we took from memory), and holes, edges of d or f bands and compounds of Pb, Bi or Po weren't tested."}, "notes": ["Masses are in electron masses, at the polar phonons' energy from each band edge, and α is the Fröhlich coupling. The model leaves out short-range forces, which can trap a carrier whatever its α.", "Here k is in the reciprocal vectors of the cell that is given.", "The remaining notes are on the crystal's structure and ground state.", "The gap in r²SCAN is typically 20 to 30% too narrow, by our tests."], "caution": "Some of these results are doubtful; see the notes after them.", "structure": {"cell": {"a": 6.888, "b": 6.891, "c": 9.053, "beta": 111.98}, "sites": [["Ba", "4a", 0, 0.1255, 0], ["Be", "4a", 0.0933, 0.3831, 0.6643], ["P", "4a", 0.4303, 0.1362, 0.8349], ["O", "4a", 0.0075, 0.4354, 0.8029], ["O", "4a", 0.0871, 0.2067, 0.3406], ["O", "4a", 0.2148, 0.1767, 0.7023], ["O", "4a", 0.3985, 0.1256, 0.9951], ["F", "4a", 0.2468, 0.4558, 0.153]], "relaxed_in": "r²SCAN", "starting_structure": "a measured one from the Crystallography Open Database"}, "values": {"electron_frohlich_coupling": 3.63, "electron_polaron_binding_meV": 169, "electron_polaron_mass_m_e": 1.1, "hole_frohlich_coupling": null, "hole_polaron_binding_meV": null, "hole_polaron_mass_m_e": null, "mean_longitudinal_polar_phonon_meV": 44}, "ground_state": {"method": "r²SCAN", "program": "dft", "energy_above_hull_meV_per_atom": 0, "magnetic_order": "none"}, "notes_on_the_results": {"notes": ["ε∞ is 2.71 and ε₀ is 10.1, and 1/ε∞ − 1/ε₀, as a mean over directions, is 0.270. The longitudinal polar modes that screen most lie between 19 and 142 meV. One mean stands for them only roughly.", "Electrons, at Γ: the conductivity mass is 0.49, and α uses ⟨√m⟩² = 0.49. Summed over the polar modes, α is 3.63, and with a mean phonon of 44 meV the length √(ħ/2mω) is 13.3 Å. The polaron is bound by 169 meV, and its mass is 1.1.", "Holes, at a point near k = (0.39, 0.47, 0.09): the conductivity mass is 7.6, and α uses ⟨√m⟩² = 11. Summed over the polar modes, α is 17.54, and with a mean phonon of 44 meV the length √(ħ/2mω) is 2.8 Å. The polaron is bound by 1560 meV, and its mass is 33000. With the band's anisotropy, the coupling is taken to add to the polaron's mass as α = 22.17 would in a round band. By direction and band, the masses run from about 3.9 to 48 or more, so one mass stands for them only roughly. The polaron's binding and mass are unsure, since so strongly coupled a carrier may well trap itself and hop, which a large polaron's model doesn't describe. None of these numbers for the holes counts as a value, since in r²SCAN another valley at a point near k = (0.38, 0.49, 0.06), or a flat stretch of the band, lies within 0.05 eV of their edge, and the model leaves that out.", "The remaining notes are on the crystal's structure and ground state.", "The crystal's relaxation began in space group P1 with 16 atoms in the primitive cell, and ended within 0.03 Å of the higher symmetry of space group Cc."]}, "run_times": {"this_property": ["r²SCAN DFPT Γ-point phonons, permittivity and Born charges with their ground state (16 atoms, 48 k-points, further k-points of its own for the field's response): 37 s on 16 vCPUs (AMD EPYC).", "r²SCAN single point with band energies, 4 runs (16 atoms, 48 k-points): from 10 s (bands at 66 k-points) to 22 s (bands at 393 k-points) on 16 vCPUs (AMD EPYC), summing to 59 s.", "r²SCAN single point with band energies, 2 runs (16 atoms, 48 k-points): 14 s (bands at 1 k-point) and 22 s (bands at 29 k-points) on 4 vCPUs (AMD EPYC).", "Together these used 28 vCPU-minutes."]}}